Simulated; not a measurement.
{"formula": "Sr5Co2N4", "space_group": "P4/ncc", "property": "surface energy and band edges", "of": {"face": "(1 1 0)", "terminations": ["2 Sr, with CoN2 at 1.14 Å beneath it as cut", "CoN2, with 2 Sr at 0.14 Å beneath it as cut"]}, "method": {"name": "r²SCAN on a slab", "program": "dft"}, "notes": ["The cut breaks 10.6 Sr–N (2.61 to 2.79 Å) bonds per nm², for the two new faces together.", "The slab's two sides differ, so its energy and stress are their means, and any pair of numbers is in the order of the terminations.", "The slab is bare and stoichiometric. A learned potential (PET-OMat) chose its cut.", "The remaining notes are on the crystal's structure and ground state.", "r²SCAN can choose the wrong magnetic order, or give one to a crystal that really has none."], "caution": "Some of these results are doubtful; see the notes after them.", "structure": {"origin_choice": 2, "cell": {"a": 8.659, "c": 12.354}, "sites": [["Sr", "4c", 0.25, 0.25, 0.1542], ["Sr", "16g", 0.0765, 0.6324, 0.0987], ["Co", "8f", 0.0908, 0.9092, 0.25], ["N", "16g", 0.0479, 0.6415, 0.8873]], "relaxed_in": "r²SCAN", "starting_structure": "a measured one from the Crystallography Open Database", "slab": {"atoms": 132, "thickness_A": 18.4, "surface_cell": {"a": 12.25, "b": 12.35, "gamma": 90.0}}}, "values": {"mean_surface_energy_J_per_m2": null, "ionisation_energy_eV": null, "electron_affinity_eV": null}, "ground_state": {"method": "r²SCAN", "program": "dft", "energy_above_hull_meV_per_atom": 0, "magnetic_order": "antiferromagnetic"}, "notes_on_the_results": {"notes": ["As cut, the slab has an electric field inside, from a polar cut or from charge that passes between its sides, and it wasn't relaxed. Another termination of this face needn't have one. Such a field tilts a slab's levels, and makes its energy depend on its thickness. So its figures are unreliable, and none is given as a value.", "The remaining notes are on the crystal's structure and ground state.", "Without a U, the gap in r²SCAN of a compound with moments on an open d shell can be several times too narrow."], "on_the_method": {"known_error": "None applies, since it gives no value."}}, "run_times": {"this_property": ["The learned potential PET-OMat, first guess at the structure, which DFT may not use (44 atoms): 8 s on 4 vCPUs (AMD EPYC).", "The learned potential PET-OMat, screening and relaxations of candidate slabs, 4 runs: from 81 s (at most 96 atoms, 1 face) to 11 min (at most 200 atoms, 9 faces) on 16 vCPUs, summing to 21 min.", "r²SCAN relaxation in a fixed cell, 8 runs (spin-polarised, cell with vacuum): from 51 s (44 atoms, 9 k-points, 6 steps) to 8.3 min (132 atoms, 4 k-points, 5 steps) on 16 vCPUs (AMD EPYC), summing to 41 min.", "r²SCAN relaxation in a fixed cell (132 atoms, 15 k-points, spin-polarised, cell with vacuum, 4 steps): 10 min on 32 vCPUs (Intel Xeon).", "r²SCAN single point, 19 runs (spin-polarised): from 19 s (44 atoms, 4 k-points, cell with vacuum) to 26 min (132 atoms, 25 k-points, cell with vacuum) on 16 vCPUs, summing to 2.4 h.", "r²SCAN single point (132 atoms, 35 k-points, spin-polarised, cell with vacuum): 13 min on 32 vCPUs (AMD EPYC).", "r²SCAN single point with band energies, 5 runs (spin-polarised): from 15 s (44 atoms, 8 k-points, bands at 1 k-point) to 22 min (132 atoms, 12 k-points, bands at 17 k-points, cell with vacuum) on 16 vCPUs (AMD EPYC), summing to 46 min.", "r²SCAN single point with band energies (132 atoms, 35 k-points, bands at 14 k-points, spin-polarised, cell with vacuum): 18 min on 32 vCPUs (Intel Xeon).", "HSE06 single point with band energies (44 atoms, 8 k-points, bands at 2 k-points, spin-polarised): 3.3 min on 32 vCPUs (Intel Xeon).", "HSE06 single point (44 atoms, 4 k-points, spin-polarised, cell with vacuum): 3.5 min on 16 vCPUs (AMD EPYC).", "HSE06 single point, 3 runs (88 atoms, spin-polarised, cell with vacuum): from 15 min to 60 min (both of those: 4 k-points) on 32 vCPUs (Intel Xeon), summing to 2.0 h.", "Together these used 157 vCPU-hours.", "These runs were for 5 cuts of its faces together."]}}